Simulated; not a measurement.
{"formula": "CaCo2Si2N", "space_group": "I4/mmm", "property": "orbital make-up of the electronic states", "method": {"name": "r²SCAN, with Löwdin's projections of the states", "program": "our DFT code", "known_error": "In our tests on 61 crystals, our DFT code and VASP agreed within 0.05 eV on a centre and 1 point on a share nine times in ten, but another choice of orbitals often changes a share by 10 to 60% of itself, and typically moves a centre by 0.1 eV, or by 0.3 for an early metal's d and 0.7 for a metal's p."}, "notes": ["Our DFT code projects the states on free atoms' orbitals, made orthogonal by Löwdin's method, and our own script averages over energy, so counts and shares are approximate.", "A shell's centre is the mean energy of the middle 80% of its filled states, over all its element's atoms, and its marks are the means around their 10% and 90% points. Its count includes its share of the bonds, so a formally empty shell has one too.", "What a shell has below the lowest energy that is counted, as in the 2s bands of N, O and F, is left out, so its count can be short.", "Energies are from the Fermi level, and states are counted down to −12 eV. A shell may have gaps between its marks, so its centre is a mean and needn't be a level. Weight in a distant band can pull a mark far out, and the centre too.", "Densities of states are of both spins, and are converged to about 5%, except beside narrow peaks and in dips. Those at the Fermi level are averaged over about 0.1 eV, so beside a steep edge they take in its tail.", "The rest of the states lies in shells that aren't named, such as most elements' outer s, or in no orbital, as between the atoms. Most metals' empty p shells aren't projected on, so their neighbours' counts and shares take in part of that weight.", "The empty d shell of Ca is projected on for the shares, and not for the counts.", "The d shell of Ca is wide enough to take in part of the neighbours' states, so its weight at the Fermi level can be too high."], "caution": "The crystal's structure or ground state is in some doubt; see the notes after the results.", "values": {"filled_shells": {"Co 3d": {"electrons_per_atom": 8.1, "centre_eV": -1.96, "lower_mark_eV": -3.8, "upper_mark_eV": -0.7}, "Si 3p": {"electrons_per_atom": 2.6, "centre_eV": -4.15, "lower_mark_eV": -6.9, "upper_mark_eV": -1.6}, "N 2p": {"electrons_per_atom": 4.6, "centre_eV": -5.02, "lower_mark_eV": -9.6, "upper_mark_eV": -1.9}}, "states_at_the_fermi_level_per_eV_per_atom": 0.5, "mean_states_per_eV_per_atom_in_ranges_from_the_fermi_level": {"−1.5 to 0 eV": 0.74, "−0.3 to 0 eV": 0.41, "0 to 0.3 eV": 0.46, "0 to 1.5 eV": 0.34}, "shares_at_the_fermi_level_percent": {"Co 3d": 62, "Si 3p": 13, "Ca 3d": 7, "N 2p": 3, "the rest": 15}, "states_at_the_fermi_level_per_eV_per_atom_of_its_element": {"Ca 3d": 0.21, "Co 3d": 0.92, "Si 3p": 0.2, "N 2p": 0.097}}, "structure": {"cell": {"a": 3.711, "c": 11.766}, "sites": [["Ca", "2a", 0, 0, 0], ["Co", "4d", 0, 0.5, 0.25], ["Si", "4e", 0, 0, 0.3533], ["N", "2b", 0, 0, 0.5]], "relaxed_in": "r²SCAN", "starting_structure": "a calculated one, made by putting other elements into a structure from the Materials Project or the Crystallography Open Database and relaxing it with the learned potential PET-OMat"}, "ground_state": {"method": "r²SCAN", "program": "our DFT code", "energy_above_hull_meV_per_atom": 61, "magnetic_order": "ferromagnetic", "kind_of_order_is_decided_in_this_method": false}, "notes_on_the_results": {"notes": ["Within 1.5 eV of the Fermi level the density of states, per eV and atom and averaged over about 0.1 eV, is highest (1.45) at −1.40 eV. It stays above half of that from −2.88 to −1.02 eV, which reaches beyond those 1.5 eV. Within 1.5 eV of the Fermi level it is lowest (0.25) at +0.55 eV.", "The remaining notes are on the crystal's structure and ground state.", "The magnetic order is undecided, since the lowest states are too close to rank with confidence. DFT often gives a metal weak moments that the real one lacks, so this one's may not be real."]}, "run_times": {"this_property": ["Our DFT code, r²SCAN single point with density of states, 2 runs (6 atoms, 10×10×10 k-mesh, 19×19×19 k-mesh for the density of states, spin-polarised): 25 s each on 16 vCPUs (AMD EPYC).", "Of these, the runs added for the analysis of the shells (methods run: r²SCAN) used 6.7 vCPU-minutes.", "Of these, the runs added for the analysis of the Fermi level (methods run: r²SCAN) used 6.7 vCPU-minutes.", "A calculation may also rest on runs that weren't added for it."]}}